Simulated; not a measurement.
{"formula": "Mo4Zn5", "space_group": "I4/mmm", "property": "Bader charges", "method": {"name": "r²SCAN, with Bader's analysis of the density", "program": "our DFT code", "known_error": "In our tests on over 100 crystals, our DFT code's and VASP's mean charges of an element differed by 0.01 e in the median, and by about 0.3 e at most, in perchlorates, where our DFT code's match a calculation with all the electrons."}, "notes": ["Sites are numbered by element in the order of the structure's list, and are given only where an element's atoms differ by 0.05 e or more.", "A Bader charge is not an oxidation state: in a salt it's usually smaller, and in an alloy it also counts how the atoms share the space.", "Our own script averages the atoms' charges, and gives any maximum of the density on a bond between two like atoms of a non-metal or metalloid to those atoms.", "Electrons between the atoms, as in an electride, count as an atom's unless the density has a maximum there."], "structure": {"cell": {"a": 8.916, "c": 3.313}, "sites": [["Mo", "8i", 0.3317, 0, 0], ["Zn", "2a", 0, 0, 0], ["Zn", "8h", 0.3309, 0.3309, 0]], "relaxed_in": "r²SCAN", "starting_structure": "a calculated one from the Open Quantum Materials Database"}, "values": {"mean_charges_e": {"Mo": 0.17, "Zn": -0.14}, "charges_of_unlike_sites_e": {"Zn1": -0.05, "Zn2": -0.16}, "mean_basin_volumes_Å3": {"Mo": 15.8, "Zn": 13.7}}, "ground_state": {"method": "r²SCAN", "program": "our DFT code", "energy_above_hull_meV_per_atom": 99, "magnetic_order": "none"}, "run_times": {"this_property": ["Our DFT code, r²SCAN single point with Bader charges (9 atoms, 648 k-points): 50 s on 4 vCPUs (Intel Xeon)."]}}